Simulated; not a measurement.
{"formula": "Na2BaPbO4", "space_group": "I-42m", "property": "band gap", "method": {"name": "HSE06, without phonons or spin–orbit coupling, but for the values that name the coupling", "program": "dft", "known_error": "In our tests on 150 semiconductors to which it gave 1 to 4 eV, HSE06 missed the measured gap by 0.3 eV on average, and was up to about 1 eV too narrow in ionic ones."}, "notes": ["The change that spin–orbit coupling makes to the gap is from HSE06 made self-consistent with it."], "structure": {"cell": {"a": 5.997, "c": 7.369}, "sites": [["Na", "4d", 0, 0.5, 0.25], ["Ba", "2a", 0, 0, 0], ["Pb", "2b", 0, 0, 0.5], ["O", "8i", 0.2065, 0.2065, 0.3473]], "relaxed_in": "r²SCAN", "starting_structure": "a calculated one from the Alexandria database"}, "values": {"band_gap_eV": 3.08, "gap_type": "direct", "valence_top_at": "Γ", "conduction_bottom_at": "Γ", "least_direct_gap_eV": 3.08, "band_gap_with_spin_orbit_eV": 3.08, "gap_type_with_spin_orbit": "indirect, but nearly direct", "least_direct_gap_with_spin_orbit_eV": 3.09}, "ground_state": {"method": "r²SCAN", "program": "dft", "energy_above_hull_meV_per_atom": 48, "band_gap_eV": 2.1, "band_gap_with_spin_orbit_eV": 2.1, "magnetic_order": "none"}, "run_times": {"this_property": ["HSE06 single point with band energies, 2 runs (8 atoms): 10 s (3×3×3 k-mesh, bands at 1 k-point) and 27 s (75 k-points, bands at 2 k-points) on 16 vCPUs (AMD EPYC).", "HSE06+SOC single point with band energies (8 atoms, 3×3×3 k-mesh, bands at 1 k-point): 30 s on 16 vCPUs (AMD EPYC).", "Together these used 18 vCPU-minutes."]}}